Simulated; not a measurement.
{"series": "The Cu–Pt system: Hall coefficients", "what_changes": "the structure, and the share of Pt where the formulas differ", "about": "These values are gathered from the members' own records, and the series may have further members that aren't given here. A pair of members is compared in the methods that have both. The methods disagree on it if two put it in opposite orders, each by more than any stated margin, and it's otherwise too close to tell if one is within that margin. Signs are counted likewise. A percentage is null where the mean size is within the margin. Agreement between methods doesn't show that they're right.", "quantities": [{"quantity": "the mean weak-field Hall coefficient at 295 K, for equal mean free paths, in 1e-10 m³/C", "methods_and_checks": ["Plane-wave PAW DFT, on perfect crystals at zero pressure, some of which may really be disordered, or stable only at another pressure or temperature. The main method is r²SCAN. Every method takes the main one's 0 K lattice. The transport is semiclassical, and the scattering isn't calculated: all states are assumed to have equal paths. The mean is a third of the Hall tensor's trace, and is negative for electrons. Our Hall coefficients missed their lab check, which was fixed beforehand for equal paths. In 15 nonmagnetic compounds at room temperature, two of them silicides and none an aluminide, the main method's differed from the measured ones by a median 59%, with one sign wrong, and 5 of 14 elements' signs were wrong too. For equal times the compounds' differed by 57%, with no sign wrong. With the phonons' own scattering they differed by 39%, with no sign wrong, in the 14 that gave a value. Most of the measurements are of films or were read off figures, and three doubtful ones were left out. Other studies of three of our worst misses, which we looked for only afterwards, differ from those used by up to tenfold and lie nearer to ours, so these figures may overstate our errors up to twofold."], "members": [{"member": "PtCu3 (Pm-3m)", "note": "The mean Hall coefficient's sign depends on the scattering: r²SCAN's for equal paths is the opposite of that for equal times and the phonons' own scattering in r²SCAN, PBEsol and RPBE, and so may be wrong.", "r²SCAN": 0.578, "PBEsol": 0.578, "LAK": 0.552, "HSE06": 1.18, "r²SCAN with spin–orbit coupling": 0.425}, {"member": "PtCu (R-3m)", "note": "The mean Hall coefficient's sign depends on the scattering: r²SCAN's for equal paths is the opposite of that for equal times and the phonons' own scattering in r²SCAN, PBEsol and RPBE, and so may be wrong. In r²SCAN its bands' parts of the mean Hall coefficient for equal paths nearly cancel, so unequal scattering could change even its sign. In r²SCAN its ρλ differs 2.3-fold between directions, so a polycrystal's Hall coefficient can lie far from this mean.", "r²SCAN": -0.087, "PBEsol": -0.097, "LAK": -0.089, "HSE06": -0.1, "r²SCAN with spin–orbit coupling": -0.142}, {"member": "Pt7Cu (Fm-3m)", "note": "In HSE06 the program warned of a possible lower state, with a gap or unpaired spins, though true metals can get that warning too. None was searched for. The mean Hall coefficient's sign depends on the scattering: r²SCAN's for equal paths is the opposite of that for equal times, and so may be wrong. In r²SCAN its bands' parts of the mean Hall coefficient for equal paths nearly cancel, so unequal scattering could change even its sign. In r²SCAN, PBEsol and LAK the run for a better Hall tensor at 295 K gave no value, so it's that of the program's orbits, and may be 10% off or much more.", "r²SCAN": 0.154, "PBEsol": 0.165, "LAK": 0.13, "HSE06": 0.028, "r²SCAN with spin–orbit coupling": 0.067}], "agreement": {"margin": 0.05, "all methods": {"on_each_member's_sign": {"agree": 2, "disagree": 0, "too_close_to_tell": 1}, "on_each_pair's_order": {"agree": 3, "disagree": 0}}, "PBEsol against r²SCAN": {"on_each_member's_sign": {"agree": 3, "disagree": 0}, "on_each_pair's_order": {"agree": 3, "disagree": 0}, "mean_difference": 0.000333, "mean_absolute_difference_as_percent_of_the_mean_size": 2.6, "mean_absolute_difference_in_changes_between_members_as_percent_of_their_mean_size": 3.2}, "LAK against r²SCAN": {"on_each_member's_sign": {"agree": 3, "disagree": 0}, "on_each_pair's_order": {"agree": 3, "disagree": 0}, "mean_difference": -0.0173, "mean_absolute_difference_as_percent_of_the_mean_size": 6.3, "mean_absolute_difference_in_changes_between_members_as_percent_of_their_mean_size": 3.6}, "HSE06 against r²SCAN": {"on_each_member's_sign": {"agree": 2, "disagree": 0, "too_close_to_tell": 1}, "on_each_pair's_order": {"agree": 3, "disagree": 0}, "mean_difference": 0.154, "mean_absolute_difference_as_percent_of_the_mean_size": 90.5, "mean_absolute_difference_in_changes_between_members_as_percent_of_their_mean_size": 109.5}, "r²SCAN with spin–orbit coupling against r²SCAN": {"on_each_member's_sign": {"agree": 3, "disagree": 0}, "on_each_pair's_order": {"agree": 3, "disagree": 0}, "mean_difference": -0.0983, "mean_absolute_difference_as_percent_of_the_mean_size": 36.0, "mean_absolute_difference_in_changes_between_members_as_percent_of_their_mean_size": 14.7}}}, {"quantity": "the mean weak-field Hall coefficient at 295 K, for equal relaxation times, in 1e-10 m³/C", "methods_and_checks": ["Plane-wave PAW DFT, on perfect crystals at zero pressure, some of which may really be disordered, or stable only at another pressure or temperature. The main method is r²SCAN. Every method takes the main one's 0 K lattice. The transport is semiclassical, and the scattering isn't calculated: all states are assumed to have equal times. The mean is a third of the Hall tensor's trace, and is negative for electrons. Our Hall coefficients missed their lab check, which was fixed beforehand for equal paths. In 15 nonmagnetic compounds at room temperature, two of them silicides and none an aluminide, the main method's differed from the measured ones by a median 59%, with one sign wrong, and 5 of 14 elements' signs were wrong too. For equal times the compounds' differed by 57%, with no sign wrong. With the phonons' own scattering they differed by 39%, with no sign wrong, in the 14 that gave a value. Most of the measurements are of films or were read off figures, and three doubtful ones were left out. Other studies of three of our worst misses, which we looked for only afterwards, differ from those used by up to tenfold and lie nearer to ours, so these figures may overstate our errors up to twofold."], "members": [{"member": "PtCu3 (Pm-3m)", "note": "The mean Hall coefficient's sign depends on the scattering: r²SCAN's for equal paths is the opposite of that for equal times and the phonons' own scattering in r²SCAN, PBEsol and RPBE, and so may be wrong.", "r²SCAN": -0.475, "PBEsol": -0.466, "LAK": -0.492, "HSE06": -0.214, "r²SCAN with spin–orbit coupling": -0.364}, {"member": "PtCu (R-3m)", "note": "The mean Hall coefficient's sign depends on the scattering: r²SCAN's for equal paths is the opposite of that for equal times and the phonons' own scattering in r²SCAN, PBEsol and RPBE, and so may be wrong. In r²SCAN its bands' parts of the mean Hall coefficient for equal paths nearly cancel, so unequal scattering could change even its sign. In r²SCAN its ρλ differs 2.3-fold between directions, so a polycrystal's Hall coefficient can lie far from this mean.", "r²SCAN": 0.429, "PBEsol": 0.363, "LAK": 0.463, "HSE06": 0.528, "r²SCAN with spin–orbit coupling": 0.201}, {"member": "Pt7Cu (Fm-3m)", "note": "In HSE06 the program warned of a possible lower state, with a gap or unpaired spins, though true metals can get that warning too. None was searched for. The mean Hall coefficient's sign depends on the scattering: r²SCAN's for equal paths is the opposite of that for equal times, and so may be wrong. In r²SCAN its bands' parts of the mean Hall coefficient for equal paths nearly cancel, so unequal scattering could change even its sign. In r²SCAN, PBEsol and LAK the run for a better Hall tensor at 295 K gave no value, so it's that of the program's orbits, and may be 10% off or much more.", "r²SCAN": -0.713, "PBEsol": -0.592, "LAK": -0.794, "HSE06": -0.754, "r²SCAN with spin–orbit coupling": 0.003}], "agreement": {"margin": 0.05, "all methods": {"on_each_member's_sign": {"agree": 2, "disagree": 0, "too_close_to_tell": 1}, "on_each_pair's_order": {"agree": 2, "disagree": 1}}, "PBEsol against r²SCAN": {"on_each_member's_sign": {"agree": 3, "disagree": 0}, "on_each_pair's_order": {"agree": 3, "disagree": 0}, "mean_difference": 0.0213, "mean_absolute_difference_as_percent_of_the_mean_size": 12.1, "mean_absolute_difference_in_changes_between_members_as_percent_of_their_mean_size": 16.4}, "LAK against r²SCAN": {"on_each_member's_sign": {"agree": 3, "disagree": 0}, "on_each_pair's_order": {"agree": 3, "disagree": 0}, "mean_difference": -0.0213, "mean_absolute_difference_as_percent_of_the_mean_size": 8.2, "mean_absolute_difference_in_changes_between_members_as_percent_of_their_mean_size": 10.1}, "HSE06 against r²SCAN": {"on_each_member's_sign": {"agree": 3, "disagree": 0}, "on_each_pair's_order": {"agree": 3, "disagree": 0}, "mean_difference": 0.106, "mean_absolute_difference_as_percent_of_the_mean_size": 24.8, "mean_absolute_difference_in_changes_between_members_as_percent_of_their_mean_size": 26.4}, "r²SCAN with spin–orbit coupling against r²SCAN": {"on_each_member's_sign": {"agree": 2, "disagree": 0, "too_close_to_tell": 1}, "on_each_pair's_order": {"agree": 2, "disagree": 1}, "mean_difference": 0.2, "mean_absolute_difference_as_percent_of_the_mean_size": 65.2, "mean_absolute_difference_in_changes_between_members_as_percent_of_their_mean_size": 82.7}}}, {"quantity": "the mean weak-field Hall coefficient at 295 K, for the phonons' own scattering, in 1e-10 m³/C", "methods_and_checks": ["Plane-wave PAW DFT, on perfect crystals at zero pressure, some of which may really be disordered, or stable only at another pressure or temperature. The main method is r²SCAN. The linearised Boltzmann equation was solved at 295 K, at each functional's own 0 K lattice and without spin–orbit coupling, with harmonic phonons and their couplings from density-functional perturbation theory. It leaves out thermal expansion, anharmonicity, defects and all other scattering. The mean is a third of the Hall tensor's trace, and is negative for electrons. Our Hall coefficients missed their lab check, which was fixed beforehand for equal paths. In 15 nonmagnetic compounds at room temperature, two of them silicides and none an aluminide, the main method's differed from the measured ones by a median 59%, with one sign wrong, and 5 of 14 elements' signs were wrong too. For equal times the compounds' differed by 57%, with no sign wrong. With the phonons' own scattering they differed by 39%, with no sign wrong, in the 14 that gave a value. Most of the measurements are of films or were read off figures, and three doubtful ones were left out. Other studies of three of our worst misses, which we looked for only afterwards, differ from those used by up to tenfold and lie nearer to ours, so these figures may overstate our errors up to twofold."], "members": [{"member": "PtCu3 (Pm-3m)", "r²SCAN": -0.208, "PBEsol": -0.192, "RPBE": -0.254}, {"member": "PtCu (R-3m)", "note": "In r²SCAN its ρλ differs 2.3-fold between directions, so a polycrystal's Hall coefficient can lie far from this mean.", "r²SCAN": 0.793, "PBEsol": 0.752, "RPBE": 0.782}, {"member": "Pt7Cu (Fm-3m)", "note": "In HSE06 the program warned of a possible lower state, with a gap or unpaired spins, though true metals can get that warning too. None was searched for. In r²SCAN the program puts the Hall tensor's numerical error at over 5%.", "r²SCAN": -0.014}], "agreement": {"margin": 0.05, "all methods": {"on_each_member's_sign": {"agree": 2, "disagree": 0}, "on_each_pair's_order": {"agree": 1, "disagree": 0}}, "PBEsol against r²SCAN": {"on_each_member's_sign": {"agree": 2, "disagree": 0}, "on_each_pair's_order": {"agree": 1, "disagree": 0}, "mean_difference": -0.0125, "mean_absolute_difference_as_percent_of_the_mean_size": 5.7, "mean_absolute_difference_in_changes_between_members_as_percent_of_their_mean_size": 5.7}, "RPBE against r²SCAN": {"on_each_member's_sign": {"agree": 2, "disagree": 0}, "on_each_pair's_order": {"agree": 1, "disagree": 0}, "mean_difference": -0.0285, "mean_absolute_difference_as_percent_of_the_mean_size": 5.7, "mean_absolute_difference_in_changes_between_members_as_percent_of_their_mean_size": 3.5}}}, {"quantity": "the transverse magnetoresistance at 295 K, in 10 T and for a path of 10 nm, in %", "methods_and_checks": ["Plane-wave PAW DFT, on perfect crystals at zero pressure, some of which may really be disordered, or stable only at another pressure or temperature. The main method is r²SCAN. Every method takes the main one's 0 K lattice. The transport is semiclassical, and the scattering isn't calculated: all states are assumed to have equal paths. It's a mean over three axes at right angles, and has no lab check."], "members": [{"member": "PtCu3 (Pm-3m)", "r²SCAN": 0.83, "PBEsol": 0.87, "LAK": 0.84, "HSE06": 0.74, "r²SCAN with spin–orbit coupling": 0.71}, {"member": "PtCu (R-3m)", "r²SCAN": 0.63, "PBEsol": 0.66, "LAK": 0.6, "HSE06": 0.47, "r²SCAN with spin–orbit coupling": 0.52}, {"member": "Pt7Cu (Fm-3m)", "note": "In HSE06 the program warned of a possible lower state, with a gap or unpaired spins, though true metals can get that warning too. None was searched for.", "r²SCAN": 4.5, "PBEsol": 4.8, "LAK": 4.5, "HSE06": 4.3, "r²SCAN with spin–orbit coupling": 2.7}], "agreement": {"margin": 0.01, "all methods": {"on_each_member's_sign": {"agree": 3, "disagree": 0}, "on_each_pair's_order": {"agree": 3, "disagree": 0}}, "PBEsol against r²SCAN": {"on_each_member's_sign": {"agree": 3, "disagree": 0}, "on_each_pair's_order": {"agree": 3, "disagree": 0}, "mean_difference": 0.123, "mean_absolute_difference_as_percent_of_the_mean_size": 6.2, "mean_absolute_difference_in_changes_between_members_as_percent_of_their_mean_size": 7.0}, "LAK against r²SCAN": {"on_each_member's_sign": {"agree": 3, "disagree": 0}, "on_each_pair's_order": {"agree": 3, "disagree": 0}, "mean_difference": -0.00667, "mean_absolute_difference_as_percent_of_the_mean_size": 0.7, "mean_absolute_difference_in_changes_between_members_as_percent_of_their_mean_size": 1.0}, "HSE06 against r²SCAN": {"on_each_member's_sign": {"agree": 3, "disagree": 0}, "on_each_pair's_order": {"agree": 3, "disagree": 0}, "mean_difference": -0.15, "mean_absolute_difference_as_percent_of_the_mean_size": 7.6, "mean_absolute_difference_in_changes_between_members_as_percent_of_their_mean_size": 2.8}, "r²SCAN with spin–orbit coupling against r²SCAN": {"on_each_member's_sign": {"agree": 3, "disagree": 0}, "on_each_pair's_order": {"agree": 3, "disagree": 0}, "mean_difference": -0.677, "mean_absolute_difference_as_percent_of_the_mean_size": 34.1, "mean_absolute_difference_in_changes_between_members_as_percent_of_their_mean_size": 43.7}}}]}